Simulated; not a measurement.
{"film": "amorphous Ga–Zn oxide (Ga:Zn = 5:1)", "defect": "one added H", "series": "Added H atoms in amorphous Ga–Zn oxide (Ga:Zn = 5:1), from site to site", "method": "Plane-wave PAW DFT in our DFT code, at the one k-point (¼, ¼, ¼) and at the film's own fixed lattice. r²SCAN found the structures, with the middle of a smooth cutoff at 330 eV in the searches and then at 540 eV. HSE06, DD-PBE0 and HISS are single points at those structures, at 510 eV. DD-PBE0 has 1/ε∞ = 0.309 of exact exchange, by the film's calculated ε∞, and HISS is a double range-separated hybrid. An even number of electrons was relaxed without spin, and then tested for a lower magnetic state in r²SCAN, but in the hybrids only at saddles with a narrow gap. \"HSE06, relaxed\" is no single point, but has each structure converged again in HSE06. At each charge DFT relaxed starting structures about the site, and for a full shell that stayed there a learned potential proposed more. The lowest form at the site was taken, which needn't be the lowest in the cell. Where hops were searched, it then settled, step by step, into any lower minimum that it reaches with its electrons kept, either over less than 0.2 eV or, if that minimum is no hop away, by a way no higher than its lowest hop. Values are for the settled form unless they say otherwise. H was searched throughout one sphere, of radius 3.5 Å about an O, so its forms lie at different places. At +1 it's a hydroxyl. At −1 it was searched as H⁻ on metal, and separately as a hydroxyl beside two electrons that metals trap within 4.2 Å of the H, and a level takes the lower of those in each method unless it says otherwise. That second search mostly began by drawing two metals together as the O between them made way. It had no learned potential, hops or settling, so how fast its form arises is unknown, and charge 0 wasn't started from it. A hop moves an O or H by over 1.5 Å to another site, or changes what an H is bonded to. It keeps any trapped electrons at every minimum and saddle on its way, and in r²SCAN has a barrier back of at least 0.15 eV. Its barrier is r²SCAN's highest saddle over the start, with no zero-point energy or correction for images. Where it has several, those within 0.1 eV of that one were tested too, and some lower ones, as where its prefactor is large. Its rate adds the waiting time over any of them that lengthens the wait by a quarter or more in some method. An untested one may still be the slowest. A rate is along that one way, and counts no time in any minimum but the start. A hop's end may fall further. A single hop may be undone, so these aren't the activation energies of diffusion. Climbing-image nudged elastic bands (NEBs) ran towards the likeliest neighbouring minima. A saddle was sought at each hump, and any that converged was relaxed down both sides, until saddles, or NEBs with no hump, joined the two ends, or a few rounds had run. The lowest hops found are given, with each sort of end in turn. Rates are from harmonic transition-state theory with quantum modes and no thermal expansion, times Skodje and Truhlar's tunnelling factor for a parabolic barrier. A prefactor is one saddle's rate divided by exp(−barrier/kT), so it includes the zero-point energy, which the barrier leaves out. Every method's rate has r²SCAN's prefactor, in which any other mode within 15 cm⁻¹ of zero counts as 15. The modes are the whole cell's, at the lower cutoff. Structures and charges are r²SCAN's. In, Ga and Zn count as bonded to O within 2.65, 2.35 and 2.5 Å, and to H within 2.45, 2.2 and 2.25. A bond to O is broken or made if it passes that by 0.15 Å on both sides. Coordinates are in Å from the O, the vacant site, the H or the middle of two H.", "film's_making": "The film is modelled by 8 cubic, periodic and stoichiometric cells of 174 atoms, with no surface and no hydrogen of their own. A learned potential cooled each from a melt, at 10 K/ps from 1,900 to 700 K, at no pressure. r²SCAN relaxed the cells to zero pressure, though a cube keeps a shear stress of about 1 GPa, and aged them: it put a vacancy (neutral, and +2) or a proton at each O, or a hydride beside each metal atom, relaxed, undid that and relaxed again, and kept any form that was over 0.04 eV lower with no O–O or metal–metal bond. A wider search can still find lower ones. A sputtered or ALD film isn't made so, and its structure may differ.", "known_errors": "At 34 sites r²SCAN's search was repeated with twice the effort and another seed. Of their 50 lowest barriers, 37 stayed within 0.05 eV. The rest moved by a median of 24%, and three several-fold, mostly as the defect began in another form. At the full cutoff and with opposite finite differences, 12 hops' r²SCAN prefactors moved by 0.08 of a decade (root mean square; 20%), but the harmonic approximation itself wasn't tested. Converged again in cells eight times as large, in r²SCAN at the lower cutoff, 61 barriers moved by 0.10 eV (root mean square; 12% of their mean), and most where the defect rearranges the film widely. Nine more had saddles whose filled level lay over r²SCAN's conduction edge or within 0.3 eV of it, and at least four of those ionised. Even with their electrons kept at the defect, the nine fell by 25% on average (17% in HSE06 at those structures), and two by over 75%. At the same structures, 31 r²SCAN barriers differed in VASP by 0.05 eV (root mean square; 6%). Against the RPA at the same structures, 36 barriers of defects with H were on average 12% lower in r²SCAN, and 7 to 8% in HSE06 and DD-PBE0, while HISS's scattered by 12%. For 24 of bare vacancies, the root mean square difference was 5% in HSE06 and DD-PBE0, 10% in r²SCAN and 14% in HISS. ", "lab_check": "We found no measurement of single hops in a film, or of H⁻'s, so only H⁺'s long-range diffusion was tested. For H⁺ in crystalline In₂O₃, HSE06's diffusivity at 450 °C was 6 times the measured one, within our bar of 30 times, but its activation energy was 44% (0.21 eV) too high, which misses our bar of 25%. In amorphous InGaZnO₄, HSE06's diffusivity (a geometric mean of eight cells) was off from four measured ones by a factor of 12 (from the logarithms' root mean square), within the bar of 30, being about 12 times too low at 100 °C and 19 times too high at 400. Its activation energy was 54% (0.44 eV) over the slope through those four, which misses the bar of 25%, and the other methods' were 46 to 68% over. The search was widened after the first comparison, in which HSE06 had a factor of 14 and 61%. The four are from one study, by way of a later paper's figure, of films rich in H whose ratio we took to be 1:1:1, and don't lie on one line: deuterium's slope up to 200 °C is 0.89 eV, and H's from 300 °C is 1.29. In crystalline ZnO, where we set no bar as measured slopes disagree, HSE06's diffusivity at 300 °C was about 85 times two measured ones, which traps may lower. Models of films' anneals and transistors' drift that were built on like calculations have missed their tests against measurements.", "cell": {"atoms": "Ga60 Zn12 O102", "side_Å": 12.77, "film's_density_g/cm³": 5.2}, "site": "cell 1, site 154, an O that was chosen at random, apart from its cell's others", "charges": [{"charge": "+1", "start": {"hydrogen_is": "a hydroxyl", "hydrogen": [{"nearest_O_Å": 0.966, "next_O_Å": 2.33, "between_those_O_Å": 3.29, "nearest_O's_metals": "Ga at 1.85 Å (4 O), Zn at 2.01 Å (5 O)", "Bader_charge_e": 0.61}]}, "search": "12 relaxations at neighbouring places, 30 NEBs and 21 saddles", "hops": [{"hop": "the proton moves to another O", "saddles_on_the_way": 2, "H_moves_Å": [1.71], "film's_change": {"furthest_move": "Zn by 1.01 Å", "move_over_0.5_Å": "1 Zn and 1 O", "bonds_broken": "2 Ga–O and 1 Zn–O", "bonds_made": "1 Zn–O"}, "saddle": {"its_unstable_mode_moves_most": "H", "hydrogen": [{"nearest_O_Å": 1.167, "next_O_Å": 1.34, "between_those_O_Å": 2.5, "nearest_O's_metals": "Ga at 1.91 Å (5 O), Ga at 1.93 Å (5 O)", "Bader_charge_e": 0.64}], "atoms_within_3.5_Å_of_the_moving_H_xyz": "H 0.00 0.00 0.00; O 0.51 -0.76 0.72; O -0.72 0.66 -0.92; Ga 0.06 -2.34 -0.25; Zn -1.06 2.53 -0.55; O 0.66 -1.88 -1.97; Ga -1.71 0.10 -2.34; O -1.52 -2.31 0.94; Ga 1.83 -1.22 2.05; O 2.66 1.55 0.60; Ga -1.32 -1.42 2.55; O -2.31 -1.54 -1.70; O 3.10 -1.48 0.56", "imaginary_wavenumber_cm⁻¹": 931}, "end": {"hydrogen_is": "a hydroxyl", "hydrogen": [{"nearest_O_Å": 0.971, "next_O_Å": 2.24, "between_those_O_Å": 2.97, "nearest_O's_metals": "Ga at 1.91 Å (4 O), Ga at 1.98 Å (5 O)", "Bader_charge_e": 0.62}]}, "end_over_the_start_eV": {"r²SCAN": 0.52, "HSE06": 0.57, "DD-PBE0": 0.63, "HISS": 0.68, "HSE06, relaxed": 0.57}, "barrier_eV": {"r²SCAN": 0.87, "HSE06": 0.93, "DD-PBE0": 1.02, "HISS": 1.1, "HSE06, relaxed": 0.93}, "barrier's_range_across_methods": {"eV": 0.24, "percent_of_their_mean": 24}, "zero-point_change_eV": -0.18, "other_saddles_that_slow_it": [{"over_r²SCAN's_highest_eV": {"r²SCAN": -0.08, "HSE06": -0.1, "DD-PBE0": -0.14, "HISS": -0.19}, "imaginary_wavenumber_cm⁻¹": 66, "zero-point_change_eV": -0.05, "prefactor_THz": {"100 °C": 90.0, "250 °C": 73.0, "400 °C": 67.0}}], "rates": {"100 °C": {"prefactor_THz": 2900.0, "log10_of_the_rate_per_second": {"r²SCAN": 3.2, "HSE06": 2.5, "DD-PBE0": 1.6, "HISS": 0.5, "HSE06, relaxed": 2.5}, "range_in_decades": 2.7, "H's_rate_over_D's": 1.9}, "250 °C": {"prefactor_THz": 800.0, "log10_of_the_rate_per_second": {"r²SCAN": 6.1, "HSE06": 5.6, "DD-PBE0": 4.9, "HISS": 4.2, "HSE06, relaxed": 5.6}, "range_in_decades": 1.9, "H's_rate_over_D's": 1.7}, "400 °C": {"prefactor_THz": 400.0, "log10_of_the_rate_per_second": {"r²SCAN": 7.7, "HSE06": 7.3, "DD-PBE0": 6.8, "HISS": 6.3, "HSE06, relaxed": 7.3}, "range_in_decades": 1.5, "H's_rate_over_D's": 1.6}}, "notes": ["Its rates, and H's over D's (in r²SCAN), count the other saddle given too, while the barrier and the prefactor beside them are those of r²SCAN's highest alone. A height over it is from single points at both saddles, as the search left them, with spin tested only at a narrow gap. Relaxed HSE06 takes HSE06's."]}, {"hop": "the proton moves to another O", "saddles_on_the_way": 1, "H_moves_Å": [3.37], "film's_change": {"furthest_move": "Zn by 1.17 Å", "move_over_0.5_Å": "2 Zn and 1 O", "bonds_broken": "3 Zn–O", "bonds_made": "1 Zn–O"}, "saddle": {"its_unstable_mode_moves_most": "Zn", "hydrogen": [{"nearest_O_Å": 1.031, "next_O_Å": 1.53, "between_those_O_Å": 2.54, "nearest_O's_metals": "Ga at 1.88 Å (5 O), Zn at 1.93 Å (4 O), Zn at 2.07 Å (4 O)", "Bader_charge_e": 0.61}], "moving_O's_metals": "Ga at 1.82 Å (4 O), Zn at 1.91 Å (3 O)", "atoms_within_3.5_Å_of_the_moving_O_xyz": "O 0.00 0.00 0.00; H -0.47 1.27 -0.71; Ga -1.27 -0.89 -0.95; Zn -0.01 1.16 1.52; O -0.61 2.04 -1.38; Zn 2.09 -1.24 -1.17; O -0.50 -0.65 -2.72; O 1.28 2.48 1.04; O -1.70 -2.47 -0.16; O -2.63 0.23 -1.53; O 1.32 -2.78 -0.27; Zn 1.23 2.81 -0.87; Ga -1.29 1.09 -2.87; O -1.57 1.40 2.68; O 2.25 1.70 -2.04", "imaginary_wavenumber_cm⁻¹": 70}, "end": {"hydrogen_is": "a hydroxyl", "hydrogen": [{"nearest_O_Å": 0.973, "next_O_Å": 2.08, "between_those_O_Å": 2.69, "nearest_O's_metals": "Ga at 1.89 Å (5 O), Zn at 1.96 Å (5 O), Zn at 2.08 Å (4 O)", "Bader_charge_e": 0.61}]}, "end_over_the_start_eV": {"r²SCAN": 0.74, "HSE06": 0.78, "DD-PBE0": 0.86, "HISS": 0.96, "HSE06, relaxed": 0.78}, "barrier_eV": {"r²SCAN": 0.95, "HSE06": 0.97, "DD-PBE0": 1.03, "HISS": 1.11, "HSE06, relaxed": 0.97}, "barrier's_range_across_methods": {"eV": 0.15, "percent_of_their_mean": 15}, "zero-point_change_eV": -0.05, "rates": {"100 °C": {"prefactor_THz": 32.0, "log10_of_the_rate_per_second": {"r²SCAN": 0.6, "HSE06": 0.4, "DD-PBE0": -0.5, "HISS": -1.4, "HSE06, relaxed": 0.4}, "range_in_decades": 2.0, "H's_rate_over_D's": 1.3}, "250 °C": {"prefactor_THz": 21.0, "log10_of_the_rate_per_second": {"r²SCAN": 4.1, "HSE06": 4.0, "DD-PBE0": 3.4, "HISS": 2.7, "HSE06, relaxed": 4.0}, "range_in_decades": 1.4, "H's_rate_over_D's": 1.3}, "400 °C": {"prefactor_THz": 17.0, "log10_of_the_rate_per_second": {"r²SCAN": 6.1, "HSE06": 6.0, "DD-PBE0": 5.5, "HISS": 4.9, "HSE06, relaxed": 6.0}, "range_in_decades": 1.1, "H's_rate_over_D's": 1.2}}}, {"hop": "the proton moves to another O", "saddles_on_the_way": 2, "at_the_highest": "H turns on its O", "H_moves_Å": [3.24], "film's_change": {"furthest_move": "Zn by 1.41 Å", "move_over_0.5_Å": "2 Zn and 1 O", "bonds_broken": "3 Zn–O", "bonds_made": "2 Zn–O"}, "saddle": {"its_unstable_mode_moves_most": "H", "hydrogen": [{"nearest_O_Å": 0.963, "next_O_Å": 2.28, "between_those_O_Å": 2.9, "nearest_O's_metals": "Ga at 1.88 Å (5 O), Ga at 1.96 Å (5 O)", "Bader_charge_e": 0.59}], "atoms_within_3.5_Å_of_the_moving_H_xyz": "H 0.00 0.00 0.00; O -0.37 -0.89 -0.09; O -1.33 1.85 -0.10; Zn 0.13 1.90 -1.36; Ga -1.08 -1.37 1.57; Ga -0.03 -2.06 -1.62; O -0.59 -0.01 2.79; O 2.17 1.87 -0.49; O 2.07 -0.30 2.05; O 1.58 -1.38 -2.22; Ga 2.54 1.37 1.38; Ga -2.83 1.26 -1.01; O -3.32 -0.29 -0.16; O -1.87 -1.86 -2.15; O -0.03 -2.75 2.16", "imaginary_wavenumber_cm⁻¹": 446}, "end": {"hydrogen_is": "a hydroxyl", "hydrogen": [{"nearest_O_Å": 0.974, "next_O_Å": 2.27, "between_those_O_Å": 3.12, "nearest_O's_metals": "Ga at 1.93 Å (5 O), Ga at 1.99 Å (5 O)", "Bader_charge_e": 0.6}]}, "end_over_the_start_eV": {"r²SCAN": 0.86, "HSE06": 0.9, "DD-PBE0": 0.94, "HISS": 1.03, "HSE06, relaxed": 0.89}, "barrier_eV": {"r²SCAN": 1.07, "HSE06": 1.1, "DD-PBE0": 1.13, "HISS": 1.17, "HSE06, relaxed": 1.1}, "barrier's_range_across_methods": {"eV": 0.1, "percent_of_their_mean": 9}, "zero-point_change_eV": -0.02, "other_saddles_that_slow_it": [{"over_r²SCAN's_highest_eV": {"r²SCAN": -0.08, "HSE06": -0.11, "DD-PBE0": -0.11, "HISS": -0.11}, "imaginary_wavenumber_cm⁻¹": 67, "zero-point_change_eV": -0.01, "prefactor_THz": {"100 °C": 2.5, "250 °C": 2.1, "400 °C": 1.8}}], "rates": {"100 °C": {"prefactor_THz": 35.0, "log10_of_the_rate_per_second": {"r²SCAN": -1.2, "HSE06": -1.5, "DD-PBE0": -1.8, "HISS": -2.4, "HSE06, relaxed": -1.4}, "range_in_decades": 1.2, "H's_rate_over_D's": 1.4}, "250 °C": {"prefactor_THz": 33.0, "log10_of_the_rate_per_second": {"r²SCAN": 2.7, "HSE06": 2.6, "DD-PBE0": 2.3, "HISS": 1.8, "HSE06, relaxed": 2.6}, "range_in_decades": 0.8, "H's_rate_over_D's": 1.3}, "400 °C": {"prefactor_THz": 32.0, "log10_of_the_rate_per_second": {"r²SCAN": 4.8, "HSE06": 4.7, "DD-PBE0": 4.5, "HISS": 4.2, "HSE06, relaxed": 4.7}, "range_in_decades": 0.6, "H's_rate_over_D's": 1.2}}, "notes": ["Its rates, and H's over D's (in r²SCAN), count the other saddle given too, while the barrier and the prefactor beside them are those of r²SCAN's highest alone. A height over it is from single points at both saddles, as the search left them, with spin tested only at a narrow gap. Relaxed HSE06 takes HSE06's."]}]}, {"charge": "−1", "start": {"hydrogen_is": "H on metal", "hydrogen": [{"nearest_O_Å": 2.436, "its_metals": "Zn at 1.68 Å (3 O), Ga at 1.72 Å (4 O)", "Bader_charge_e": -0.43}]}, "search": "43 relaxations at neighbouring places, 16 NEBs and 20 saddles", "ionising": "It can give electrons to the conduction band, as it becomes a hydroxyl. In r²SCAN the lowest such way found has its top 1.21 eV over the start. That is only an upper bound, and has no rate, since the band lies well over its true edge at this k-point.", "hops": [{"hop": "H moves among the metals", "saddles_on_the_way": 1, "H_moves_Å": [1.65], "film's_change": {"furthest_move": "Zn by 1.25 Å", "move_over_0.5_Å": "1 Zn, 1 O and 1 Ga", "bonds_broken": "1 Ga–O and 2 Zn–O", "bonds_made": "1 Ga–O and 1 Zn–O"}, "saddle": {"its_unstable_mode_moves_most": "Zn", "hydrogen": [{"nearest_O_Å": 2.421, "its_metals": "Zn at 1.52 Å (3 O)", "Bader_charge_e": -0.37}], "moving_O's_metals": "Ga at 1.78 Å (4 O), Zn at 1.86 Å (4 O)", "atoms_within_3.5_Å_of_the_moving_O_xyz": "O 0.00 0.00 0.00; Ga -0.88 -0.42 -1.49; Zn 0.21 1.81 0.39; O -1.31 -2.12 -0.91; H 2.11 0.95 -1.30; Zn 2.21 -0.56 -1.44; O -1.10 1.90 2.04; O -0.13 2.44 -1.88; O 1.83 -2.35 -0.89; Ga 1.23 -2.78 0.81; O -2.20 0.65 -2.20; O 1.65 -1.61 2.21; Ga -2.27 -2.20 0.72; O 0.02 -0.20 -3.24; O -0.48 -2.77 1.73; Ga -2.03 0.36 2.63; O -2.90 -0.78 1.57; O 1.73 2.95 0.31", "imaginary_wavenumber_cm⁻¹": 97}, "end": {"hydrogen_is": "H on metal", "hydrogen": [{"nearest_O_Å": 2.398, "its_metals": "Zn at 1.52 Å (2 O), Ga at 2.14 Å (4 O)", "Bader_charge_e": -0.37}]}, "end_over_the_start_eV": {"r²SCAN": 0.43, "HSE06": 0.42, "DD-PBE0": 0.44, "HISS": 0.44, "HSE06, relaxed": 0.42}, "barrier_eV": {"r²SCAN": 0.68, "HSE06": 0.73, "DD-PBE0": 0.8, "HISS": 0.87, "HSE06, relaxed": 0.73}, "barrier's_range_across_methods": {"eV": 0.19, "percent_of_their_mean": 24}, "zero-point_change_eV": -0.05, "rates": {"100 °C": {"prefactor_THz": 190.0, "log10_of_the_rate_per_second": {"r²SCAN": 5.0, "HSE06": 4.4, "DD-PBE0": 3.4, "HISS": 2.5, "HSE06, relaxed": 4.4}, "range_in_decades": 2.5, "H's_rate_over_D's": 1.0}, "250 °C": {"prefactor_THz": 170.0, "log10_of_the_rate_per_second": {"r²SCAN": 7.7, "HSE06": 7.2, "DD-PBE0": 6.5, "HISS": 5.9, "HSE06, relaxed": 7.2}, "range_in_decades": 1.8, "H's_rate_over_D's": 1.0}, "400 °C": {"prefactor_THz": 170.0, "log10_of_the_rate_per_second": {"r²SCAN": 9.1, "HSE06": 8.7, "DD-PBE0": 8.2, "HISS": 7.7, "HSE06, relaxed": 8.7}, "range_in_decades": 1.4, "H's_rate_over_D's": 1.0}}}]}], "note_on_the_runs": "A run of rough relaxations has up to four, with the time of all and the steps of the longest.", "run_times": ["rough r²SCAN relaxations of a search, in our DFT code, 15 runs (175 atoms): 133 to 1,214 s each on 4 vCPUs (AMD EPYC, Intel Xeon).", "rough r²SCAN bands, with their saddles and descents, in our DFT code, 46 runs (175 atoms): 195 to 7,922 s each on 4 vCPUs (AMD EPYC, Intel Xeon).", "r²SCAN saddle search and single point, in our DFT code, 5 runs (175 atoms): 194 to 469 s each on 8 vCPUs (AMD EPYC, Intel Xeon).", "single points in HSE06, DD-PBE0, HISS, with the search for lower states, in our DFT code, 8 runs (175 atoms): 38 to 60 s each on one H100.", "HSE06 saddle search and single point, in our DFT code, 4 runs (175 atoms): 27 to 35 s each on one H100.", "r²SCAN relaxation and single point, in our DFT code, 4 runs (175 atoms): 227 to 522 s each on 8 vCPUs (AMD EPYC, Intel Xeon).", "HSE06 relaxation and single point, in our DFT code, 4 runs (175 atoms): 21 to 35 s each on one H100.", "the whole cell's rough r²SCAN force constants, by finite differences, in our DFT code, 8 runs (175 atoms): 187 to 227 s each on one H100.", "single points in r²SCAN, HSE06, DD-PBE0, HISS, with the search for lower states, in our DFT code, 4 runs (175 atoms): 42 to 72 s each on one H100."]}